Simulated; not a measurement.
{"formula": "Cs4PbBr6", "space_group": "R-3c", "property": "the electronic and static permittivities, Born charges and optical vibrations at Γ", "method": {"name": "the dielectric response, starting from the crystal as relaxed in r²SCAN+rVV10", "program": "our DFT code", "run_in": "r²SCAN+rVV10", "as_run": ["Our DFT code calculated the response to a field by perturbation theory in r²SCAN, and the vibrations at Γ from displacements in r²SCAN+rVV10, for the relaxed crystal."], "by_quantity": ["birefringence: r²SCAN, of the electrons alone, at long wavelengths; in size", "electronic permittivity: r²SCAN", "refractive index: r²SCAN, of the electrons alone, at long wavelengths"], "in_general": "Perturbation theory gives the electronic permittivity and, except in most magnets, the Born charges. Where it can't take the ground state's functional, another stands in. Harmonic vibrations give the ions' part. Against measurements, r²SCAN's electronic permittivity was typically 5% off (HSE06's 2%), at worst 31% high or 66% low, and the top frequency 3%. Across 120 crystals, r²SCAN's static permittivity was typically 4% off below 20, and 21% above. Our DFT code gives the electrons' response and force constants. A repeat uses VASP. Our own scripts take slopes where runs give only forces or Berry phases, impose symmetry and sum rules, find the modes, and apply Gonze and Lee's formulas."}, "notes": ["Our DFT code calculated the response to a field by perturbation theory in r²SCAN, and the vibrations at Γ from displacements in r²SCAN+rVV10, for the relaxed crystal."], "structure": {"cell": {"a": 13.597, "c": 17.244}, "sites": [["Cs", "6a", 0, 0, 0.25], ["Cs", "18e", 0.3769, 0, 0.25], ["Pb", "6b", 0, 0, 0], ["Br", "36f", 0.0297, 0.1948, 0.398]], "relaxed_in": "r²SCAN+rVV10", "starting_structure": "a measured one from the Crystallography Open Database"}, "values": {"electronic_permittivity": "3.01 (in r²SCAN)", "static_permittivity": 7.1, "refractive_index": "1.735 (in r²SCAN)", "birefringence": "0.011 (in r²SCAN)", "lowest_optical_vibration_at_Γ_in_cm⁻¹": 20, "highest_vibration_at_Γ_without_the_longitudinal_shift_in_cm⁻¹": 126, "highest_vibration_at_Γ_with_the_longitudinal_shift_in_cm⁻¹": 131}, "notes_on_the_results": {"notes": ["Electronic permittivity ε∞, with the ions held: 3.00 in the plane of a and b and 3.04 along c, with a mean of 3.01. Well below the gap and above the vibrations, the mean gives a refractive index of 1.735, and the birefringence is 0.011, with the higher index for a field along c.", "Born charges in e, as means over directions: Cs1 +1.22 (principal values +0.96, +0.96 and +1.74), Cs2 +1.28 (principal values +1.08, +1.23 and +1.54), Pb +3.04, Br −1.35 (principal values −2.09, −1.01 and −0.96).", "Static permittivity, with the ions free and the cell held: 7.04 in the plane of a and b and 7.29 along c, with a mean of 7.12. Of the 4.11 that the ions add to the mean, 1.09 comes from the vibration at 89 cm⁻¹ (kinetic energy 58% Br, 24% Pb and 18% Cs), 1.08 from that at 92 cm⁻¹ (51% Br and 41% Pb) and 0.83 from that at 74 cm⁻¹ (56% Br and 35% Cs). The lowest vibration that adds 0.1 or more is at 51 cm⁻¹ (69% Br and 22% Cs), and adds 0.29. The polar vibrations' mean frequency, weighted by what each adds and taken over inverse squares, is 72 cm⁻¹.", "Optical vibrations at Γ, without the longitudinal shift, run from 20 to 126 cm⁻¹, and number 63. The lowest one's kinetic energy is 67% Cs and 33% Br, and the highest one's 100% Br. With the field that a long polar wave brings, the highest frequency in any direction is 131 cm⁻¹, and that vibration's kinetic energy is 60% Br, 23% Pb and 17% Cs."]}, "run_times": {"this_calculation": ["Our DFT code, r²SCAN+rVV10 finite-difference Γ-point phonons with their ground state (22 atoms, 3×3×3 k-mesh): 83 s on 16 vCPUs (AMD EPYC).", "Our DFT code, r²SCAN DFPT permittivity and Born charges with their ground state (22 atoms, 3×3×3 k-mesh, 3×3×3 k-mesh for the density and further k-points of its own for the field's response): 25 s on 16 vCPUs (AMD EPYC).", "Together these used 29 vCPU-minutes."]}}